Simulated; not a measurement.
{"formula": "Na2H2P2O7·6H2O", "space_group": "C2/c", "property": "Bader charges", "method": {"name": "r²SCAN+rVV10, with Bader's analysis of the density", "program": "our DFT code", "known_error": "In our tests on over 100 crystals, our DFT code's and VASP's mean charges of an element differed by 0.01 e in the median, and by about 0.3 e at most, in perchlorates, where our DFT code's match a calculation with all the electrons."}, "notes": ["Sites are numbered by element in the order of the structure's list, and are given only where an element's atoms differ by 0.05 e or more.", "A Bader charge is not an oxidation state: in a salt it's usually smaller, and in an alloy it also counts how the atoms share the space.", "Our own script averages the atoms' charges, and gives any maximum of the density on a bond between two like atoms of a non-metal or metalloid to those atoms.", "The remaining notes are on the crystal's structure and ground state.", "The gap in r²SCAN+rVV10 is typically 20 to 30% too narrow, by our tests."], "structure": {"cell": {"a": 13.878, "b": 6.814, "c": 13.16, "beta": 117.34}, "sites": [["Na", "8f", 0.2369, 0.3805, 0.2306], ["H", "8f", -0.0029, 0.4873, 0.8861], ["H", "8f", 0.0304, 0.1866, 0.6564], ["H", "8f", 0.0564, 0.3312, 0.98], ["H", "8f", 0.1599, 0.3804, 0.8776], ["H", "8f", 0.1782, 0.2684, 0.5554], ["H", "8f", 0.2126, 0.123, 0.4024], ["H", "8f", 0.217, 0.0718, 0.0674], ["P", "8f", 0.003, 0.1314, 0.1394], ["O", "4e", 0, 0.2258, 0.25], ["O", "8f", 0.0379, 0.3638, 0.8997], ["O", "8f", 0.0622, 0.285, 0.1077], ["O", "8f", 0.074, 0.0586, 0.6848], ["O", "8f", 0.1107, 0.0826, 0.4477], ["O", "8f", 0.2223, 0.3834, 0.862], ["O", "8f", 0.2291, 0.3506, 0.618]], "relaxed_in": "r²SCAN+rVV10", "starting_structure": "a measured one from the Crystallography Open Database"}, "values": {"mean_charges_e": {"Na": 0.89, "H": 0.63, "P": 3.87, "O": -1.42}, "charges_of_unlike_sites_e": {"O1": -1.62, "O2": -1.26, "O3": -1.55, "O4": -1.49, "O5": -1.55, "O6": -1.27, "O7": -1.28}, "mean_basin_volumes_Å3": {"Na": 8.2, "H": 1.7, "P": 2.9, "O": 17.7}}, "ground_state": {"method": "r²SCAN+rVV10", "program": "our DFT code", "energy_above_hull_meV_per_atom": 3, "magnetic_order": "none"}, "run_times": {"this_property": ["Our DFT code, r²SCAN+rVV10 single point with Bader charges (62 atoms, 81 k-points): 30 s on 16 vCPUs (AMD EPYC)."]}}